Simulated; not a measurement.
{"formula": "Ba2CaTe3", "space_group": "P-3m1", "property": "point defect", "of": {"defect": "Te vacancy", "site": ["Te", "2d", "1/3", "2/3", 0.8551]}, "method": {"name": "r²SCAN+rVV10 supercell at one k-point, searched from several starting structures in PBEsol, corrected for its size, and set against HSE06's band edges", "program": "VASP 6.6.1, with our DFT code for the band edges and the permittivity, and pydefect 0.10.1 for the correction", "known_error": "Seven anion vacancies' levels were 0.6 eV from measured ones on average; formation energies were 0.5 eV off for Schottky and Frenkel pairs, nearly all in halides, and a like calculation of neutral oxygen vacancies was 0.8 eV off."}, "notes": ["Charges from +2 to 0 were calculated, in a supercell of 48 atoms whose images lie 9.6 Å apart. There, at one mean-value k-point, away from Γ, VASP relaxed seven defect structures with PBEsol, and then, with r²SCAN+rVV10, the best at each charge that the defect held. A relaxation stops, often at its first step in the second functional, once it is predicted to gain under 4 meV more in the first or 8 meV in the second, and that gain is counted. One that runs out of steps may have up to 50 meV left. The size correction (after Kumagai and Oba) uses a static permittivity of 11.4 to 11.5 by axis. Of two sites it is on the one that is lowest at a charge of +2, by 0.19 eV in PBEsol. Its other charges were started only there, and on another site its levels may differ.", "The remaining notes are on the crystal's structure and ground state.", "The gap in r²SCAN+rVV10 is typically 20 to 30% too narrow, by our tests.", "With spin–orbit coupling a gap in r²SCAN+rVV10 is usually too narrow, so it needn't be nearer the real one than the gap without."], "caution": "Some of these results are doubtful; see the notes after them.", "structure": {"cell": {"a": 4.797, "c": 11.804}, "sites": [["Ba", "2d", "1/3", "2/3", 0.3227], ["Ca", "1a", 0, 0, 0], ["Te", "1b", 0, 0, 0.5], ["Te", "2d", "1/3", "2/3", 0.8551]], "relaxed_in": "r²SCAN+rVV10", "starting_structure": "a calculated one from the Open Quantum Materials Database"}, "values": {"host_band_gap_eV": 2.18, "stable_charges": [2, 1, 0], "further_charges_may_be_stable": true, "transition_levels": [{"charges": "+2/+1", "above_valence_band_eV": 1.09, "below_conduction_band_eV": 1.09}, {"charges": "+1/0", "above_valence_band_eV": 2.1, "below_conduction_band_eV": 0.08}], "formation_energy_with_fermi_level_at_valence_band_top_eV": {"+2": -2.44, "+1": -1.35, "0": 0.76}, "formation_energy_with_fermi_level_in_mid_gap_eV": -0.26, "growth_for_these_energies": {"favours_the_defect": "most", "chemical_potentials_from_elements_at_0_K_eV": {"Te": -3.85}, "in_equilibrium_with": ["the phases into which the crystal would decompose, in its place", "elemental Ca", "solid CaTe from the Materials Project"]}, "opposite_growth": {"chemical_potentials_from_elements_at_0_K_eV": {"Te": -0.07}, "in_equilibrium_with": ["the phases into which the crystal would decompose, in its place", "solid BaTe from the Materials Project", "solid BaTe₂ from the Materials Project"], "adds_to_formation_energy_eV": 3.78}, "unpaired_electrons": {"+2": 0, "+1": 1, "0": 0}, "capture_of_a_carrier": {"charge_before": 2, "captures": "electron", "zero_phonon_line_eV": 1.09, "relaxation_energy_eV": 0.35, "mean_phonon_energy_meV": 16, "huang_rhys_factor": 21.7, "classical_barrier_to_nonradiative_capture_eV": 0.4, "emission_peak_if_radiative_eV": 0.74, "emission_width_at_300_K_eV": 0.32}}, "ground_state": {"method": "r²SCAN+rVV10", "program": "our DFT code", "energy_above_hull_meV_per_atom": 24, "magnetic_order": "none"}, "notes_on_the_results": {"notes": ["Aligned by the mean electrostatic potential, HSE06's valence-band top lies 0.25 eV below r²SCAN+rVV10's, and its conduction-band bottom 0.19 eV above r²SCAN+rVV10's, whose gap is 1.73 eV with the supercell's settings. These values leave out spin–orbit coupling, which narrows the ground state's gap by 0.24 eV. Unless it is said below, a deep level stays put while those edges move, so its depth changes by that edge's shift.", "At a charge of +2, its 3 nearest Ca (at first 3.26 Å away) move about 0.3 Å outwards, and its 3 nearest Ba (at first 3.47 Å away) move about 0.15 Å outwards. At a charge of +1, with one unpaired electron and 67% of the atoms' spin on three Ba and three Ca, its 3 nearest Ca (at first 3.26 Å away) move about 0.15 Å outwards, and its 3 nearest Ba (at first 3.47 Å away) move by under 0.05 Å on average. At a charge of 0, its 3 nearest Ca (at first 3.26 Å away) move by under 0.05 Å on average, and its 3 nearest Ba (at first 3.47 Å away) move about 0.05 Å inwards.", "These energies put the crystal 24 meV per atom above its competing phases of other formulas, which is within the functional's error, so it is taken as level with them, which narrows the chemical potentials' range or fixes them.", "At a charge of +2 the defect can capture an electron from the conduction-band bottom, which frees 1.09 eV. The atoms then move, by 4.5 amu^½ Å in mass-weighted distance, and give 0.35 eV to phonons, so the emission peaks at 0.74 eV. Of that relaxation, 0.10 eV is the correction for the cell's size, mostly for the ions' polarisation beyond it. The motion and its forces are only those within the cell. By the forces that set off that motion, the phonons' mean energy is 16 meV, and so the Huang–Rhys factor is 22. That makes the band 0.18 eV wide at half its height in the cold, and 0.32 eV at 300 K. The two states' parabolas cross 0.40 eV up, which is the classical barrier to capture without light. Any error in HSE06's gap passes into these energies. Stiff modes rule the phonons' mean energy, so the Huang–Rhys factor is a lower bound. In our tests in GaN, this method's emission peaks were 0.15 to 0.9 eV too low.", "No run was made at a negative charge, since the search stops where PBEsol shows no level of the defect's own for more electrons, so such a state isn't ruled out.", "With the Fermi level less than 1.35 eV above the valence-band top its energy is below zero, so it would form until it had pushed the Fermi level back."]}, "run_times": {"this_property": ["Our DFT code, r²SCAN single point, 2 runs (6 atoms): 6 s (50 k-points) and 13 s (243 k-points) on 4 vCPUs (AMD EPYC).", "Our DFT code, r²SCAN single point with band energies, 2 runs (6 atoms, 50 k-points): 10 s (bands at 20 k-points) and 15 s (bands at 52 k-points) on 4 vCPUs (AMD EPYC).", "Our DFT code, HSE06 single point with band energies (6 atoms, 50 k-points, bands at 1 k-point): 29 s on 16 vCPUs (AMD EPYC).", "Our DFT code, r²SCAN single point with band energies (6 atoms, 72 k-points, bands at 4 k-points): 6 s on 4 vCPUs (AMD EPYC).", "Our DFT code, r²SCAN DFPT Γ-point phonons, permittivity and Born charges with their ground state (6 atoms, 72 k-points, further k-points of its own for the field's response): 21 s on 16 vCPUs (AMD EPYC).", "pydefect, finite-size charge corrections, 9 runs: 2 to 3 s each on 4 vCPUs, summing to 21 s.", "Its runs, timed or not, include those on the perfect crystal, and any on an element, but not those behind its hull of competing phases."]}}